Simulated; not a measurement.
{"material": "amorphous Si₈₆Mg₁₄ oxynitride with 20% N", "nominal_atomic_percent": {"Mg": 5.2, "N": 12.57, "O": 50.27, "Si": 31.96}, "how_its_cells_were_made": "The learned potential PET-MAD-S 1.6 cooled 6 melts of about 98 atoms (starting temperature 3500 to 4400 K) at 77 to 97 K/ps, with its pressure corrected to DFT's, to 45% of their starting temperature, and then to 300 K in a few ps. VASP, in r²SCAN+rVV10 without spin, then relaxed each glass's atoms and volume at 0 K. Springs kept the hot anions from pairing. So fast a quench leaves more disorder than a real glass has, and the composition may really crystallise or unmix.", "cell": "Number 5 of 6. One cell's values scatter about the glass's.", "atoms_in_the_cell": {"Mg": 5, "N": 14, "O": 50, "Si": 33}, "structure": {"method": "A learned potential's quench, last relaxed in r²SCAN+rVV10 by our DFT code.", "cubic_cell_side_angstrom": 11.187, "positions_angstrom": {"Mg": [[7.59, 3.35, 8.09], [3.72, 4.7, 5.75], [6.01, 0.32, 7.78], [9.29, 10.54, 6.02], [10.01, 7.67, 7.87]], "N": [[5.52, 6.87, 7.4], [4.36, 2.44, 0.54], [1.52, 5.8, 8.51], [4.01, 1.91, 3.46], [0.16, 11.13, 2.19], [9.99, 11.06, 4.27], [4.73, 9.86, 7.38], [4.52, 4.13, 7.55], [10.66, 2.54, 3.14], [0.04, 3.94, 10.13], [2.15, 5.89, 5.67], [4.31, 5.22, 1.27], [8.85, 5.45, 10.54], [1.41, 1.64, 4.2]], "O": [[7.46, 1.32, 0.28], [10.12, 8.71, 2.74], [6.96, 7.79, 5.3], [2.93, 6.57, 3.21], [4.11, 1.24, 7.81], [0.16, 6.71, 3.81], [6.78, 1.72, 8.88], [2.21, 10.65, 8.27], [9.36, 3.61, 1.13], [6.29, 0.11, 2.27], [4.42, 4.55, 3.95], [8.77, 2.91, 9.79], [6.7, 5.0, 8.81], [6.93, 8.88, 2.98], [6.48, 9.4, 0.42], [2.04, 6.18, 11.07], [3.0, 7.76, 7.36], [7.72, 10.88, 7.17], [4.3, 5.77, 9.75], [1.74, 8.41, 9.58], [8.5, 4.09, 3.82], [8.81, 8.14, 0.04], [8.53, 6.82, 3.39], [8.39, 3.17, 6.41], [3.17, 2.71, 5.93], [1.07, 10.79, 10.71], [1.97, 9.19, 1.31], [7.47, 9.2, 9.22], [4.06, 7.67, 0.36], [5.74, 6.62, 3.2], [4.46, 9.5, 2.04], [8.74, 10.67, 1.73], [6.05, 3.49, 2.34], [1.96, 2.83, 1.8], [6.28, 2.92, 4.88], [10.83, 7.12, 10.02], [2.73, 0.41, 1.48], [10.32, 6.47, 1.42], [6.47, 4.31, 11.18], [9.77, 9.6, 7.76], [6.63, 6.99, 10.52], [8.36, 6.88, 7.42], [8.86, 0.22, 9.55], [3.55, 9.96, 10.55], [3.09, 0.13, 5.7], [6.98, 5.27, 5.71], [2.12, 3.06, 8.4], [1.39, 4.49, 3.63], [0.39, 7.62, 6.89], [8.16, 1.84, 2.74]], "Si": [[2.11, 9.98, 9.75], [7.94, 1.48, 9.96], [1.09, 3.02, 3.13], [3.33, 1.91, 1.7], [7.69, 0.71, 1.74], [4.5, 8.23, 7.36], [1.69, 6.76, 7.0], [7.64, 3.84, 5.19], [9.7, 6.79, 11.15], [1.26, 6.9, 9.83], [1.17, 4.22, 9.03], [5.23, 3.08, 3.66], [4.34, 5.82, 2.87], [7.09, 6.7, 6.52], [8.48, 10.25, 8.47], [7.33, 8.45, 10.65], [10.08, 7.13, 2.9], [9.96, 10.29, 2.73], [7.05, 7.45, 3.7], [3.67, 6.16, 0.03], [3.53, 2.79, 7.57], [7.18, 5.46, 10.35], [2.96, 1.5, 4.78], [5.13, 5.42, 8.39], [9.16, 3.11, 2.68], [3.51, 9.11, 0.79], [9.69, 3.92, 10.75], [11.14, 0.94, 3.63], [1.4, 10.74, 1.15], [6.04, 9.74, 1.95], [3.43, 10.96, 7.25], [1.62, 6.01, 4.1], [5.25, 3.75, 0.93]]}}, "density": {"method": "The volume that VASP's r²SCAN+rVV10 gave after the learned potential's quench.", "known_error": "It was 4% from the measured density (root mean square) in 45 oxide glasses and dense films.", "g_per_cm3": 2.42}, "thermal_conductivity": {"method": "Calculated by the harmonic theory of Allen and Feldman, in r²SCAN+rVV10 without spin, by our plane-wave PAW DFT code. That relaxed the cell's atoms again at its volume, to 0.003 eV/Å, and found its force constants by perturbation theory, at 500 eV and Γ. They were interpolated to 4×4×4 wavevectors, with the long-ranged forces of the Born charges. A mode's diffusivity sums its couplings to the others by the heat flux, and we gave that sum's delta function a Gaussian's standard deviation of 1.5 meV, which is four spacings of the lower half of the modes. The modes have Bose–Einstein statistics, and the structure is frozen at every temperature. Anharmonicity, the long free paths of sound waves, any electrons' heat and a film's interfaces are left out.", "known_error": "It usually reads low, and it failed its check on films. For about 55 bulk oxide glasses at room temperature, it gave a median 0.8 of the measured value, and 0.65 to 1.1 for eight in ten. About a quarter of those were measured as diffusivities, which we multiplied by our own heat capacities. For 19 oxide and nitride films the median was 0.8 too, but that range was 0.5 to 1.6, and it predicted the changes between one laboratory's films no better than assuming none. In–Zn and In–Ga–Zn oxides read 0.45 to 0.75, and no oxide of Hf or Zr could be checked. Other temperatures are nearly unchecked, and the cold values can be much lower still, as Si₃N₄'s was at 100 K.", "at_300_k_w_per_m_k": 0.978, "along_x_y_and_z_at_300_k_w_per_m_k": [0.977, 1.02, 0.941], "by_temperature_w_per_m_k": {"100 K": 0.441, "150 K": 0.644, "200 K": 0.791, "250 K": 0.898, "300 K": 0.978, "400 K": 1.09, "500 K": 1.16, "600 K": 1.2}}, "dielectric_response": {"method": "Perturbation theory in r²SCAN+rVV10 by our DFT code, on a shifted 2×2×2 mesh, with the ions' part from the harmonic modes at Γ. One soft mode can dominate that part in a cell.", "known_error": "These weren't themselves checked against measurements. In 356 oxide cells both constants were a median 2% above those of a method in VASP, whose static constant erred by about 25% against measured oxides. That one was 1.6 to 1.8 times too high for five of nine films with much La or Zr, and only 0.4 to 0.6 of the four highest measured constants, those of Nb₂O₅, SrTa₂O₆, LaLuO₃ and a bismuth borate.", "electronic_dielectric_constant": 2.54, "static_dielectric_constant": 5.2, "mean_born_charges_e": {"Mg": 1.97, "N": -2.01, "O": -1.72, "Si": 3.17}}, "run_times": ["r²SCAN+rVV10 relaxation, perturbation theory with a field and Allen–Feldman sums in our DFT code (102 atoms): 376 s on 16 vCPUs (AMD EPYC)."]}